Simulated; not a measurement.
{"fragment": "SiHI2", "formula": "SiHI2", "covered_by": "PF3*, 7 in the cell, or 4.4 a nm²", "face": "MnP-type RhSi(011)", "about": "Part of a network of reactions for the thermal atomic layer deposition of RhSi on itself. The slab was cut from the crystal at rev-vdW-DF2's lattice (a = 5.570, b = 3.107, c = 6.393 Å), and is 7.0 Å thick, with its lowest 50% of atoms held and Si outermost. In rev-vdW-DF2 it had the lowest surface energy of 38 endings of 9 low-index faces that aren't polar, each in its smallest cell, at chemical potentials midway between those of the film's equilibria with its two neighbouring solids. In rev-vdW-DF2's tests of this slab with Cl, CO and an adatom, a finer k-mesh than the energies' moved an energy of adsorption by up to 0.02 eV (1.2%), and more held layers by 0.05 eV (3.8%), where the percentages are of those energies' mean size. The film is taken to be this form of the crystal, though it may grow in another, or be amorphous.", "method": "Plane-wave PAW DFT in our DFT code. rev-vdW-DF2 made the structures and vibrations, from starts that learned potentials proposed, and r²SCAN+rVV10, optB88-vdW and RPBE are single points on those structures. optB88-vdW is close kin to rev-vdW-DF2, so their agreement shows little. RPBE has no dispersion, so it binds large fragments too weakly, to the slab and to each other. A star marks what is adsorbed. Energies are electronic, with no zero-point energy unless they say so. PET-MAD ran with D3 dispersion. The slab is Rh48Si48, with its lowest 48 atoms held, in a cell of 1.58 nm² by 25 Å, with a dipole correction. Its k-mesh is 2×2 shifted for structures and 2×2 shifted for energies, which are extrapolated from a Gaussian smearing of 0.2 eV. Each energy had a search for lower electronic states. rev-vdW-DF2's also tested for a magnet, and the other methods have spin only where it found one. In a bond or a structure the slab's atoms are marked (s) and the layer's (l), and z is from the slab's highest atom under the layer alone. Atoms count as bonded within 1.22 times the sum of their covalent radii plus 0.1 Å, and hollows of different stacking aren't told apart. Wavenumbers are with the slab held still, so by the reduced mass the stretch of a bond to one of its atoms is too low, by up to about half where that atom is much the lighter. The layer is held still too, so the stretch of a heavy atom's bond to one of its light atoms can be several times too low. The layer's copies are spectators, and whatever the equation names is added to them. Every structure has that same count, which stay whole on the slab but are arranged anew, and its energy is taken against the layer alone, as its own search arranged it, which needn't be the lowest way. What is added can squeeze the spectators into the rest of a small cell, which can cost more than on a wide face at this coverage. Only a metal atom that is added, bare or in a complex, may bond to spectators, and not if one of its ligands is their like. Any other bond to one counts as another species, and so as another step. Whether such a layer would form, or last at a process's temperature, isn't tested here.", "the_layer_alone_in_rev-vdW-DF2": {"copies_by_their_bonds": {"P to 1 Rh": 7}}, "known_errors": ["Against 9 binding energies of H, O and small molecules on Ru, Rh and Ir, derived from measurements, the mean absolute error was 0.33 eV (29% of the mean size) in rev-vdW-DF2, 0.49 (43%) in r²SCAN+rVV10, 0.33 (29%) in optB88-vdW and 0.29 (25%) in RPBE. In rev-vdW-DF2, all of them were too strong. RPBE's error is mostly that of NH₃ and two alkanes, which it binds too weakly or not at all. In rev-vdW-DF2, 7 differences between them of over 0.2 eV (0.61 on average) were 25% off, and 100% had the right sign. So rev-vdW-DF2 missed our pass mark (0.2 eV and 25%, with differences under 50% off and 85% right in sign). Trends between faces are barely tested. No measured case had a halogen, a precursor or a large ligand, or was on Mo or a compound.", "That check is of clean faces. Among spectators only two values were checked, water's binding among O on Ru and CO's barrier to burning among O on Rh (with 0.44 of a layer, against the measured 0.5), and the mean absolute error was 0.18 eV (20% of the mean size) in rev-vdW-DF2, 0.33 (37%) in r²SCAN+rVV10, 0.18 (21%) in optB88-vdW and 0.27 (30%) in RPBE. These are too few for a pass.", "A lower arrangement may exist. A fragment that is no step's reactant has seldom had such a start.", "Of 161 random states and tops on covered faces, a search twice as long from another seed found one lower by over 0.1 eV for 29 (18%), by 1.12 eV at most, and only a higher one for 25. It found one for 1 of the 2 that had none.", "In 14 random cases with no spin in the narrower cells, VASP's r²SCAN+rVV10 gave the saddles' heights over their two ends within 0.008 eV of this program's on average (1.0% of their mean size), and 0.04 eV at worst."], "search": "The learned potential PET-MAD relaxed 64 starts, and then 32 changes to the lowest. Some were set aside, as a spectator broke up (11 starts); it broke up (4 starts); it bonded to a spectator (1 start); a spectator rose out of contact with the slab (1 start). Another learned potential relaxed the lowest again. DFT relaxed 5 of the proposed structures.", "reaction": "2 HI(g) + SiH4(g) → SiHI2* + 2.5 H2(g)", "its_energy_eV": {"covered": {"rev-vdW-DF2": -1.58, "r²SCAN+rVV10": -1.84, "optB88-vdW": -1.69, "RPBE": 0.27, "range": "2.11 eV, 157% of their mean size (0.26 eV without RPBE)", "signs": "differ, but only by RPBE's"}, "clean": {"rev-vdW-DF2": -3.23, "r²SCAN+rVV10": -3.42, "optB88-vdW": -3.19, "RPBE": -2.04}}, "rise_from_the_clean_face_eV": {"rev-vdW-DF2": 1.65, "r²SCAN+rVV10": 1.59, "optB88-vdW": 1.5, "RPBE": 2.31, "range": "0.81 eV, 46% of their mean size (0.15 eV without RPBE)", "signs": "agree"}, "in_rev-vdW-DF2": {"bonded": "I to 1 Rh; Si to 1 Si", "bonded_on_the_clean_face": "Si to 2 Rh; H to 1 Rh; I to 1 Si", "bonds_to_the_slab_Å": {"I1–Rh(s)": [2.76], "Si2–Si(s)": [2.42]}, "own_bonds_Å": {"I1–Si2": 2.57, "Si2–H3": 1.49, "Si2–I4": 2.47}, "bader_charge_e": 0.09, "bader_charges_e": {"I1": -0.23, "Si2": 1.33, "H3": -0.61, "I4": -0.4}, "work_function_eV": {"the_layer_alone": 5.37, "with_it": 5.28}, "wavenumbers_cm-1": "34 41 67 79 88 103 224 282 377 645 693 2182", "to_the_nearest_spectators_Å": ["Si2–F(l) 2.73", "I1–F(l) 3.11", "I4–F(l) 3.28"], "structure_Å": "I1 0.00 0.00 1.95; Si2 -2.48 0.04 2.62; H3 -2.78 -1.40 2.90; I4 -2.46 1.06 4.87; Rh(s) -0.87 0.65 -0.58; Si(s) -3.11 0.48 0.33; F(l) -5.18 0.02 3.01; F(l) -0.12 -2.93 3.00; F(l) -4.30 2.64 2.67"}, "doubts": ["Some of these results are doubtful; see the notes after them."], "notes_on_the_results": {"doubts": ["In rev-vdW-DF2 3 of 5 starts of SiHI2* on the clean face didn't stay as they were. The lowest of those became SiHI* + I*, 0.43 eV below the given state, which may be short-lived."]}, "run_times": ["a search for a fragment's layers with the learned potential PET-MAD (144 atoms): 4,945 s on 16 vCPUs (AMD EPYC).", "anneals by molecular dynamics, and relaxations with a learned potential, and not DFT (124 atoms): 67 s on one shared H100.", "relaxations with a learned potential, and not DFT, 2 runs (124 to 128 atoms): 1 to 2 s each on one shared H100.", "rev-vdW-DF2 relaxation of a slab in our DFT code, 10 runs (124 to 128 atoms): 118 to 404 s each on 16 vCPUs (AMD EPYC, Intel Xeon).", "rev-vdW-DF2 single point on a slab in our DFT code, with a search for lower electronic states, 3 runs (124 to 128 atoms): 97 to 554 s each on 16 vCPUs (AMD EPYC, Intel Xeon).", "a search for a fragment's poses with the learned potential PET-MAD (100 atoms): 357 s on 16 vCPUs (AMD EPYC).", "a search for a fragment's poses among spectators with the learned potential PET-MAD (128 atoms): 702 s on 16 vCPUs (Intel Xeon).", "r²SCAN+rVV10 single point on a slab in our DFT code, with a search for lower electronic states, 2 runs (124 to 128 atoms): 170 to 180 s each on 16 vCPUs (AMD EPYC).", "optB88-vdW single point on a slab in our DFT code, with a search for lower electronic states, 2 runs (124 to 128 atoms): 60 to 81 s each on 16 vCPUs (AMD EPYC, Intel Xeon).", "RPBE single point on a slab in our DFT code, with a search for lower electronic states, 2 runs (124 to 128 atoms): 39 to 58 s each on 16 vCPUs (AMD EPYC, Intel Xeon).", "rev-vdW-DF2 force constants of an adsorbate by finite differences in our DFT code (128 atoms): 442 s on 16 vCPUs (AMD EPYC)."]}